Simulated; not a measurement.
{"material": "amorphous La₇₁Hf₂₀Al₉ oxide", "family": "amorphous high-κ oxides", "design": {"base": "La", "second": "Al", "second_percent": 9, "third": "Hf", "third_percent": 20, "fourth": null, "fourth_percent": 0, "nitrogen": 0}, "nominal_atomic_percent": {"Al": 3.46, "Hf": 7.69, "La": 27.31, "O": 61.54}, "method": "One cell of this glass, which learned potentials quenched from the melt and DFT then relaxed. One cell's values scatter about the glass's. Springs kept the hot anions from pairing. So fast a quench leaves more disorder than a real glass has, and the composition may really crystallise or unmix. VASP then calculated the cells in r²SCAN+rVV10 at one k-point, without spin. A cell counts as relaxed if no force is over 0.15 eV/Å. A learned potential proposes how the ions follow a strain or a field, and directions in which it slides are pinned. That can leave one cell's modulus a fifth too high. The moduli are Voigt's averages, an upper bound. Neighbours are counted within 1.32 times the cation's usual distance to its three nearest anions, and their means are over the cations. The mean bond length averages each kind of bond's median. The formation energy is from the elements' crystals and molecules, whose runs had their own cutoff and k-meshes, with no correction. The electrons' responses are plain r²SCAN's. The spectrum is of independent electrons on a finer mesh, with the empty bands raised by HSE06's shift. Tauc's line is fitted where α is 30,000 to 200,000 per cm, and no gap is given where it ends well below the cells' lowest transitions. The index is at 633 nm, from ε∞ in a finite field, with that spectrum's dispersion.", "check_against_measurements": {"summary": "Against measurements on dense films and bulk glasses of oxides and oxynitrides, this method's mean error, and its root-mean-square error in a change, were: density 1% low and 5% (45 cases); Young's modulus 18% low and 21% (29 cases); index 1% high and 3% (34 cases); dielectric constant κ 3% low and 37% (76 cases); Tauc gap 13% low and 23% (31 cases, and 1 with no value). Over amorphous materials of all sorts, they were 1% high and 2% for 50 bond lengths, and 1% high and 13% for 53 coordination numbers. No formation energy or thermal conductivity was compared.", "properties": {"density": {"bar": "met", "least_change_taken_as_resolved": "12%"}, "Young's modulus": {"bar": "missed, with an error in a change of 21% (23% among films), against a bar of 11% and 64% for predicting no change", "least_change_taken_as_resolved": "26%"}, "refractive index": {"bar": "missed, with an error in a change of 4.1% among films, against a bar of 3.5% and 19% for predicting no change", "least_change_taken_as_resolved": "7%"}, "dielectric constant κ": {"bar": "missed, with an error in a change of 37% (45% among films), against a bar of 15% and 90% for predicting no change", "least_change_taken_as_resolved": "57%"}, "Tauc gap": {"bar": "missed, with an error in a change of 23%, against a bar of 9% and 39% for predicting no change", "least_change_taken_as_resolved": "26%"}, "mean bond length": {"bar": "missed, with an error in a change of 2.7% among films, against a bar of 2% and 22% for predicting no change", "least_change_taken_as_resolved": "4%"}, "mean coordination number": {"bar": "missed, with an error in a change of 13% (15% among films), against a bar of 10% and 69% for predicting no change", "least_change_taken_as_resolved": "17%"}}}, "known_limit": "In the comparison with measurements, five of nine films with much La or Zr had a calculated κ of 1.6 to 1.8 times the measured one, though two of LaLuO₃ had a third too little. So a rise in κ that comes from adding either may not be real.", "atoms_in_the_cell": {"Al": 4, "Hf": 7, "La": 28, "O": 62}, "density_g_per_cm3": 6.224, "youngs_modulus_gpa": 71.483, "mean_coordination": 6.051, "mean_bond_length_angstrom": 2.356, "formation_energy_ev_per_atom": -3.649, "static_dielectric_constant": 21.931, "refractive_index": 2.0, "tauc_gap_ev": 5.102, "bulk_modulus_gpa": 74.433, "shear_modulus_gpa": 26.674, "electronic_dielectric_constant": 3.88, "hse06_gap_between_levels_at_gamma_ev": 4.609, "failures": [], "structure_from_the_learned_potential": {"cubic_cell_side_angstrom": 11.856, "positions_angstrom": {"Al": [[1.513, 2.247, 9.302], [6.129, 9.428, 9.802], [11.226, 3.692, 3.44], [3.667, 9.734, 11.656]], "Hf": [[7.193, 11.219, 4.232], [6.738, 5.961, 2.657], [9.345, 11.788, 1.38], [0.202, 6.287, 2.407], [9.595, 3.249, 1.132], [6.96, 9.412, 0.994], [7.471, 0.77, 10.874]], "La": [[8.731, 6.343, 11.749], [6.495, 3.037, 8.207], [2.37, 2.859, 2.684], [0.446, 3.462, 6.495], [4.125, 0.604, 5.655], [9.852, 6.384, 8.427], [4.773, 3.534, 11.567], [3.418, 6.485, 1.35], [1.065, 7.958, 10.444], [0.587, 10.737, 7.631], [4.345, 11.832, 1.919], [9.759, 9.667, 10.246], [4.797, 8.733, 4.578], [3.494, 8.602, 7.756], [6.332, 6.368, 8.121], [0.596, 4.316, 11.379], [4.212, 5.04, 5.015], [10.456, 0.778, 4.623], [8.919, 4.903, 5.16], [7.904, 10.298, 7.392], [1.349, 10.153, 3.665], [10.35, 1.511, 8.939], [9.484, 8.436, 3.037], [0.716, 0.022, 0.302], [3.227, 4.828, 8.5], [6.806, 2.542, 2.73], [0.847, 7.003, 5.732], [4.22, 0.26, 9.341]], "O": [[3.145, 11.421, 11.63], [10.117, 11.215, 8.327], [4.975, 6.803, 3.306], [6.044, 10.54, 5.746], [0.95, 3.921, 8.953], [9.086, 8.52, 8.12], [4.671, 2.26, 1.76], [3.654, 10.747, 3.861], [3.456, 2.708, 4.666], [10.273, 6.85, 1.71], [4.395, 9.598, 10.067], [10.093, 4.21, 11.346], [4.935, 9.565, 1.014], [2.142, 5.717, 3.119], [2.474, 8.626, 0.34], [8.167, 6.743, 4.071], [9.579, 3.127, 3.378], [8.452, 0.585, 3.1], [0.551, 1.817, 10.697], [5.463, 5.3, 1.152], [0.383, 2.542, 4.221], [5.305, 1.212, 7.488], [0.905, 1.34, 7.949], [7.483, 7.523, 1.579], [1.027, 6.38, 0.543], [2.978, 6.922, 9.366], [8.193, 1.837, 9.308], [6.828, 11.058, 9.628], [10.291, 2.225, 6.546], [5.005, 4.406, 7.002], [0.224, 10.174, 10.408], [0.987, 8.405, 7.814], [11.302, 5.296, 4.111], [2.031, 0.565, 2.182], [10.615, 7.407, 10.438], [5.75, 1.691, 10.492], [2.169, 5.21, 6.364], [10.673, 1.505, 1.23], [8.836, 10.945, 5.335], [4.721, 7.157, 6.338], [7.054, 11.473, 0.758], [3.201, 2.453, 9.595], [8.121, 4.645, 1.637], [2.706, 4.162, 0.561], [10.984, 5.429, 6.678], [6.555, 4.424, 4.047], [7.949, 5.037, 7.156], [5.821, 0.801, 3.929], [6.944, 9.649, 3.119], [11.673, 4.093, 1.796], [9.461, 0.029, 11.123], [6.11, 8.754, 8.213], [9.052, 9.726, 1.006], [3.047, 10.968, 7.581], [8.005, 6.024, 9.685], [10.945, 10.988, 2.427], [0.308, 11.154, 5.361], [5.363, 4.64, 9.598], [0.107, 8.0, 3.535], [7.19, 8.7, 10.965], [2.487, 8.618, 5.239], [8.07, 2.028, 0.625]]}}, "structure_relaxed_by_dft": {"cubic_cell_side_angstrom": 11.851, "positions_angstrom": {"Al": [[1.524, 2.252, 9.26], [6.11, 9.39, 9.823], [11.221, 3.649, 3.417], [3.666, 9.728, 11.673]], "Hf": [[7.193, 11.203, 4.242], [6.769, 5.952, 2.683], [9.341, 11.77, 1.394], [0.218, 6.244, 2.417], [9.584, 3.245, 1.126], [6.967, 9.39, 1.007], [7.474, 0.765, 10.888]], "La": [[8.726, 6.34, 11.738], [6.468, 3.02, 8.213], [2.365, 2.864, 2.674], [0.44, 3.492, 6.456], [4.118, 0.591, 5.667], [9.828, 6.461, 8.395], [4.789, 3.533, 11.565], [3.433, 6.469, 1.338], [1.07, 7.983, 10.465], [0.57, 10.749, 7.611], [4.344, 11.829, 1.914], [9.742, 9.686, 10.241], [4.781, 8.731, 4.561], [3.485, 8.606, 7.749], [6.325, 6.376, 8.111], [0.571, 4.342, 11.341], [4.204, 5.028, 5.01], [10.441, 0.785, 4.628], [8.939, 4.854, 5.175], [7.833, 10.391, 7.425], [1.33, 10.159, 3.648], [10.341, 1.561, 8.933], [9.512, 8.424, 3.001], [0.718, 0.041, 0.283], [3.223, 4.837, 8.497], [6.798, 2.535, 2.742], [0.835, 7.024, 5.743], [4.249, 0.232, 9.349]], "O": [[3.158, 11.42, 11.613], [10.117, 11.275, 8.327], [4.993, 6.791, 3.305], [6.028, 10.478, 5.725], [0.96, 3.926, 8.932], [9.045, 8.601, 8.12], [4.661, 2.259, 1.768], [3.652, 10.748, 3.856], [3.431, 2.696, 4.665], [10.305, 6.815, 1.682], [4.372, 9.56, 10.077], [10.074, 4.184, 11.316], [4.943, 9.549, 1.023], [2.169, 5.636, 3.092], [2.46, 8.648, 0.4], [8.212, 6.728, 4.077], [9.568, 3.104, 3.367], [8.443, 0.57, 3.101], [0.577, 1.835, 10.675], [5.478, 5.274, 1.172], [0.39, 2.512, 4.207], [5.414, 1.115, 7.466], [0.867, 1.365, 7.913], [7.503, 7.506, 1.592], [1.041, 6.382, 0.552], [2.966, 6.927, 9.369], [8.169, 1.808, 9.289], [6.812, 11.025, 9.683], [10.246, 2.335, 6.496], [4.984, 4.367, 6.995], [0.216, 10.184, 10.435], [0.964, 8.429, 7.83], [11.328, 5.236, 4.124], [2.026, 0.557, 2.168], [10.625, 7.405, 10.419], [5.747, 1.678, 10.503], [2.163, 5.235, 6.357], [10.664, 1.491, 1.236], [8.801, 11.017, 5.394], [4.698, 7.147, 6.338], [7.062, 11.455, 0.779], [3.23, 2.423, 9.484], [8.129, 4.644, 1.643], [2.705, 4.154, 0.485], [10.988, 5.481, 6.683], [6.577, 4.409, 4.065], [7.951, 5.035, 7.156], [5.827, 0.797, 3.955], [6.984, 9.629, 3.119], [11.666, 4.078, 1.779], [9.46, 0.043, 11.127], [6.076, 8.761, 8.213], [9.058, 9.709, 0.969], [3.044, 10.981, 7.59], [8.005, 6.075, 9.662], [10.91, 10.948, 2.468], [0.292, 11.152, 5.347], [5.356, 4.655, 9.602], [0.115, 7.969, 3.537], [7.165, 8.648, 10.98], [2.473, 8.641, 5.249], [8.049, 2.033, 0.628]]}}, "run_times": ["melt and quench on the learned potential PET-MAD-S 1.6 (with VASP's single points, to correct its pressure), 6 runs (99 to 104 atoms): 6,802 to 14,151 s each on 4 vCPUs (AMD EPYC).", "r²SCAN+rVV10 relaxation in VASP, 6 runs (99 to 104 atoms): 569 to 3,558 s each on 16 vCPUs (AMD EPYC, Intel Xeon).", "r²SCAN response to a field in VASP, 4 runs (99 to 104 atoms): 2,165 to 5,067 s each on 16 vCPUs (AMD EPYC, Intel Xeon).", "r²SCAN+rVV10 force constants in VASP, 4 runs (99 to 104 atoms): 2,942 to 4,269 s each on 16 vCPUs (AMD EPYC).", "r²SCAN+rVV10 elastic constants in VASP, 5 runs (99 to 104 atoms): 2,503 to 5,870 s each on 16 vCPUs (AMD EPYC, Intel Xeon).", "HSE06 levels in VASP, 4 runs (99 to 104 atoms): 331 to 640 s each on 16 vCPUs (AMD EPYC, Intel Xeon).", "r²SCAN optical spectrum in VASP, 4 runs (99 to 104 atoms): 1,076 to 2,355 s each on 16 vCPUs (AMD EPYC, Intel Xeon).", "r²SCAN response to a field in VASP (again, by damped steps, as the Born charges had missed their sum rule) (99 atoms): 4,880 s on 16 vCPUs (AMD EPYC).", "r²SCAN+rVV10 elastic constants in VASP, with no result: 5,540 s on 16 vCPUs (AMD EPYC)."]}